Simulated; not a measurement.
{"formula": "HgAu2S2", "space_group": "C2/m", "property": "spin–orbit splittings at the band edges", "method": {"name": "r²SCAN with spin–orbit coupling", "program": "dft", "known_error": "In our tests on 11 semiconductors with no atom heavier than tellurium, r²SCAN's split-off energies were typically 5% under the measured ones (in Carrier and Wei, arXiv:cond-mat/0403409), while its gaps are usually too narrow, and its spin splittings have had only one test against measurement (Sakano et al., arXiv:1205.3005)."}, "notes": ["The bands, and so the gap, were made self-consistent with spin–orbit coupling, with no atom moved.", "The crystal has an inversion, which with time reversal keeps every level twofold, so no band's spins are split.", "Coordinates of k are in the reciprocal axes of the conventional cell.", "The remaining notes are on the crystal's structure and ground state.", "The gap in r²SCAN+rVV10 is typically 20 to 30% too narrow, by our tests.", "With spin–orbit coupling a gap in r²SCAN+rVV10 is usually too narrow, so it needn't be nearer the real one than the gap without."], "structure": {"cell": {"a": 6.858, "b": 6.769, "c": 5.148, "beta": 92.18}, "sites": [["Hg", "2a", 0, 0, 0], ["Au", "4f", 0.25, 0.25, 0.5], ["S", "4i", 0.3041, 0, 0.7978]], "relaxed_in": "r²SCAN+rVV10", "starting_structure": "a calculated one from the Open Quantum Materials Database"}, "values": {"r²SCAN_gap_without_the_coupling_eV": 1.53, "r²SCAN_gap_with_the_coupling_eV": 1.41, "valence_top_at": "zone-boundary point k = (0, 0, 0.5)", "conduction_bottom_at": "zone-boundary point k = (1, 0, 0)", "valence_spin_splitting_meV": 0, "valence_spin_splitting_coefficient_α_eV_Å": 0, "conduction_spin_splitting_meV": 0, "conduction_spin_splitting_coefficient_α_eV_Å": 0}, "ground_state": {"method": "r²SCAN+rVV10", "program": "dft", "energy_above_hull_meV_per_atom": 0, "magnetic_order": "none"}, "notes_on_the_results": {"notes": ["Without the coupling, neither edge is a threefold level that lies clear of the other bands, so no split-off energy is given."]}, "run_times": {"this_property": ["r²SCAN single point, 2 runs (5 atoms): 7 s (96 k-points) and 22 s (320 k-points) on 4 vCPUs (Intel Xeon).", "r²SCAN single point with band energies, 2 runs (5 atoms, 96 k-points): 7 s (bands at 10 k-points) and 15 s (bands at 132 k-points) on 4 vCPUs (Intel Xeon).", "r²SCAN+SOC single point with band energies (5 atoms, 96 k-points, with a search for the band edges over many further k-points): 8 s on 16 vCPUs (Intel Xeon).", "Together these used 5.5 vCPU-minutes."]}}